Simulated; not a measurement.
{"formula": "Cs2SnI6", "space_group": "Fm-3m", "property": "the electronic and static permittivities, Born charges and optical vibrations at Γ", "method": {"name": "the dielectric response, starting from the crystal as relaxed in r²SCAN+D4", "program": "our DFT code", "run_in": "r²SCAN+D4", "as_run": ["Our DFT code calculated the response to a field by perturbation theory in r²SCAN, and the vibrations at Γ from displacements in r²SCAN+D4, for the relaxed crystal."], "by_quantity": ["birefringence: r²SCAN, of the electrons alone, at long wavelengths; in size", "electronic permittivity: r²SCAN", "refractive index: r²SCAN, of the electrons alone, at long wavelengths"], "in_general": "Perturbation theory gives the electronic permittivity and, except in most magnets, the Born charges. Where it can't take the ground state's functional, another stands in. Harmonic vibrations give the ions' part. Against measurements, r²SCAN's electronic permittivity was typically 5% off (HSE06's 2%), at worst 31% high or 66% low, and the top frequency 3%. Across 120 crystals, r²SCAN's static permittivity was typically 4% off below 20, and 21% above. Our DFT code gives the electrons' response and force constants. A repeat uses VASP. Our own scripts take slopes where runs give only forces or Berry phases, impose symmetry and sum rules, find the modes, and apply Gonze and Lee's formulas.", "caveats": ["In our tests r²SCAN's ε∞ was 7% above measurement in GaAs, but 29% in Cu₂O, whose band edge has d states."]}, "notes": ["Our DFT code calculated the response to a field by perturbation theory in r²SCAN, and the vibrations at Γ from displacements in r²SCAN+D4, for the relaxed crystal."], "caution": "Some of these results are doubtful; see the notes after them.", "values": {"electronic_permittivity": "4.41 (in r²SCAN)", "static_permittivity": 7.6, "refractive_index": "2.1 (in r²SCAN)", "birefringence": "0 (in r²SCAN)", "lowest_optical_vibration_at_Γ_in_cm⁻¹": 13, "highest_vibration_at_Γ_without_the_longitudinal_shift_in_cm⁻¹": 160, "highest_vibration_at_Γ_with_the_longitudinal_shift_in_cm⁻¹": 175}, "structure": {"cell": {"a": 11.73}, "sites": [["Cs", "8c", 0.25, 0.25, 0.25], ["Sn", "4a", 0, 0, 0], ["I", "24e", 0.2455, 0, 0]], "relaxed_in": "r²SCAN+D4", "starting_structure": "a measured one from the Crystallography Open Database"}, "notes_on_the_results": {"notes": ["Electronic permittivity ε∞, with the ions held: 4.41. Well below the gap and above the vibrations, the mean gives a refractive index of 2.100. In r²SCAN, whose gaps are usually too narrow, the least direct gap is only 0.38 eV, so the index and the figures that follow from it may be too large. In our tests r²SCAN's ε∞ was 7% above measurement in GaAs, but 29% in Cu₂O, whose band edge has d states.", "Born charges in e, as means over directions: Cs +1.35, Sn +3.65, I −1.06 (principal values −1.87, −0.65 and −0.65).", "Static permittivity, with the ions free and the cell held: 7.61. Of the 3.20 that the ions add to the mean, 2.27 comes from the vibration at 41 cm⁻¹ (kinetic energy 76% Cs and 19% I) and 0.80 from that at 160 cm⁻¹ (70% Sn and 30% I). The polar vibrations' mean frequency, weighted by what each adds and taken over inverse squares, is 48 cm⁻¹.", "Optical vibrations at Γ, without the longitudinal shift, in cm⁻¹: 13 (×3), 37 (×3), 41* (×3), 51 (×3), 75 (×3), 83* (×3), 93 (×2), 126, 160* (×3). Those marked * are infrared-active. The lowest one's kinetic energy is 100% I, and the highest one's 70% Sn and 30% I. With the field that a long polar wave brings, the highest frequency in any direction is 175 cm⁻¹.", "The lowest frequency is too near zero to tell whether the crystal would distort, since for such a vibration a real one under 20 cm⁻¹ can't be told from an imaginary one."], "on_the_method": {"caveats": ["In r²SCAN, whose gaps are usually too narrow, the least direct gap is only 0.38 eV, so the index and the figures that follow from it may be too large.", "The lowest frequency is too near zero to tell whether the crystal would distort, since for such a vibration a real one under 20 cm⁻¹ can't be told from an imaginary one."]}}, "run_times": {"this_calculation": ["Our DFT code, r²SCAN+D4 finite-difference Γ-point phonons with their ground state (9 atoms, 5×5×5 k-mesh): 45 s on 16 vCPUs (Intel Xeon).", "Our DFT code, r²SCAN DFPT permittivity and Born charges with their ground state (9 atoms, 5×5×5 k-mesh, 5×5×5 k-mesh for the density and further k-points of its own for the field's response): 25 s on 16 vCPUs (AMD EPYC).", "Together these used 19 vCPU-minutes."]}}